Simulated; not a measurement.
{"formula": "NaBiW2O8", "space_group": "I-4", "property": "orbital make-up of the electronic states", "method": {"name": "r²SCAN, with Löwdin's projections of the states", "program": "our DFT code", "known_error": "In our tests on 61 crystals, our DFT code and VASP agreed within 0.05 eV on a centre and 1 point on a share nine times in ten, but another choice of orbitals often changes a share by 10 to 60% of itself, and typically moves a centre by 0.1 eV, or by 0.3 for an early metal's d and 0.7 for a metal's p."}, "notes": ["Our DFT code projects the states on free atoms' orbitals, made orthogonal by Löwdin's method, and our own script averages over energy, so counts and shares are approximate.", "A shell's centre is the mean energy of the middle 80% of its filled states, over all its element's atoms, and its marks are the means around their 10% and 90% points. Its count includes its share of the bonds, so a formally empty shell has one too.", "What a shell has below the lowest energy that is counted, as in the 2s bands of N, O and F, is left out, so its count can be short.", "Energies are from the valence-band top, and states are counted down to −12 eV, or −17 for Bi 6s. A shell may have gaps between its marks, so its centre is a mean and needn't be a level. Weight in a distant band can pull a mark far out, and the centre too.", "The shares of the highest filled and the lowest empty state are means over any states that are degenerate with them. Those within 0.3 eV can differ, since a flatter band nearby can outweigh that state.", "The rest of the states lies in shells that aren't named, such as most elements' outer s, or in no orbital, as between the atoms. Most metals' empty p shells aren't projected on, so their neighbours' counts and shares take in part of that weight.", "These states are calculated without spin–orbit coupling, which would split Bi 6p and W 5d.", "The remaining notes are on the crystal's structure and ground state.", "With spin–orbit coupling a gap in r²SCAN is usually too narrow, so it needn't be nearer the real one than the gap without."], "values": {"filled_shells": {"Bi 6s": {"electrons_per_atom": 1.8, "centre_eV": -7.94, "lower_mark_eV": -9.4, "upper_mark_eV": -0.8}, "Bi 6p": {"electrons_per_atom": 1.1, "centre_eV": -4.37, "lower_mark_eV": -5.4, "upper_mark_eV": -1.9}, "W 5d": {"electrons_per_atom": 3.1, "centre_eV": -4.17, "lower_mark_eV": -5.3, "upper_mark_eV": -2.7}, "O 2p": {"electrons_per_atom": 4.8, "centre_eV": -2.62, "lower_mark_eV": -4.9, "upper_mark_eV": -0.8}}, "shares_within_0.3_eV_of_the_valence_band_top_percent": {"O 2p": 81, "Bi 6s": 15, "W 5d": 2, "the rest": 2}, "shares_within_0.3_eV_of_the_conduction_band_bottom_percent": {"W 5d": 49, "Bi 6p": 27, "O 2p": 16, "the rest": 8}, "shares_of_the_highest_filled_state_percent": {"O 2p": 80, "Bi 6s": 17, "W 5d": 1, "the rest": 2}, "shares_of_the_lowest_empty_state_percent": {"W 5d": 49, "Bi 6p": 31, "O 2p": 13, "the rest": 8}}, "structure": {"cell": {"a": 5.277, "c": 11.406}, "sites": [["Na", "2a", 0, 0, 0], ["Bi", "2c", 0, 0.5, 0.25], ["W", "2b", 0, 0, 0.5], ["W", "2d", 0, 0.5, 0.75], ["O", "8g", 0.1497, 0.238, 0.4123], ["O", "8g", 0.1572, 0.7395, 0.834]], "relaxed_in": "r²SCAN", "starting_structure": "a calculated one from the Materials Project"}, "ground_state": {"method": "r²SCAN", "program": "our DFT code", "energy_above_hull_meV_per_atom": 0, "magnetic_order": "none"}, "notes_on_the_results": {"notes": ["The remaining notes are on the crystal's structure and ground state.", "Without spin–orbit coupling, a wide gap in r²SCAN of an oxide of Bi is typically within about 10% of the measured edge of absorption."]}, "run_times": {"this_property": ["Our DFT code, r²SCAN single point with density of states (12 atoms, 6×6×6 k-mesh, 12×12×12 k-mesh for the density of states): 44 s on 16 vCPUs (Intel Xeon)."]}}